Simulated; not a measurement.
{"formula": "C8H10N4", "space_group": "P2_1/c", "property": "effective masses", "method": {"name": "r²SCAN+rVV10 without spin–orbit coupling or phonons, as the bare bands' conductivity masses, averaged over each edge's carriers at 300 K", "program": "The DFT code and BoltzTraP2 26.3.1", "known_error": "We have no test on crystals of molecules, whose masses depend strongly on the functional, and whose real carriers often hop as small polarons."}, "notes": ["A carrier's mass is the harmonic mean over directions.", "The distance to the next band is the least at one k-point, among the states within 0.1 eV of the edge.", "Coordinates of k are in the reciprocal axes of the conventional cell.", "The remaining notes are on the crystal's structure and ground state.", "In a crystal of molecules, the gap in r²SCAN+rVV10 was typically 35 to 45% narrower than by G₀W₀ in our tests."], "values": {"electron_mass_mₑ": 2.7, "electron_masses_by_direction_mₑ": {"along [101]": 1.3, "at 20° from a": 4.0, "along b": 11}, "electron_density_of_states_mass_mₑ": 5.1, "effective_density_of_conduction_states_at_300_K_per_cm3": 2.9e+20, "conduction_bottom_at": "near k = (0.37, 0, −0.44)", "distance_to_the_next_conduction_band_eV": 0.0, "hole_mass_mₑ": 2.6, "hole_masses_by_direction_mₑ": {"at 5° from the normal to the bc plane": 1.3, "along b": 5.2, "at 5° from c": 5.8}, "hole_density_of_states_mass_mₑ": 2.9, "effective_density_of_valence_states_at_300_K_per_cm3": 1.3e+20, "valence_top_at": "zone-boundary point k = (0.5, 0, 0)", "distance_to_the_next_valence_band_eV": 0.0}, "structure": {"cell": {"a": 4.96, "b": 7.568, "c": 9.628, "beta": 100.12}, "sites": [["C", "4e", 0.0718, 0.1186, 0.4035], ["C", "4e", 0.1553, 0.5089, 0.1371], ["C", "4e", 0.2254, 0.1096, 0.5382], ["C", "4e", 0.317, 0.5166, 0.2828], ["H", "4e", -0.0177, 0.5918, 0.3638], ["H", "4e", 0.1285, 0.2144, 0.3304], ["H", "4e", 0.2804, 0.5791, 0.486], ["H", "4e", 0.397, 0.1992, 0.5664], ["H", "4e", 0.3628, 0.5866, 0.7687], ["N", "4e", 0.1896, 0.5908, 0.3817], ["N", "4e", 0.4329, 0.5399, 0.6826]], "relaxed_in": "r²SCAN+rVV10", "starting_structure": "a measured one from the Crystallography Open Database"}, "ground_state": {"method": "r²SCAN+rVV10", "program": "dft", "energy_above_hull_meV_per_atom": 131, "magnetic_order": "none"}, "notes_on_the_results": {"notes": ["The remaining notes are on the crystal's structure and ground state.", "Its volume ends 8% smaller than in the measured structure from which it began. The calculation leaves out thermal and zero-point expansion."]}, "run_times": {"this_property": ["r²SCAN+rVV10 single point with band energies, 7 runs (44 atoms, 30 k-points): from 6 s (bands at 1 k-point) to 21 s (bands at 320 k-points) on 16 vCPUs (AMD EPYC), summing to 96 s.", "BoltzTraP2, band interpolation and Boltzmann transport (44 atoms, 6 bands, 577 irreducible k-points): 30 s on 4 vCPUs (AMD EPYC).", "Together these used 28 vCPU-minutes."]}}